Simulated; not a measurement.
{"formula": "InS", "space_group": "Pnnm", "property": "Seebeck coefficient against doping and temperature", "of": {"carriers": "electrons"}, "method": {"name": "Boltzmann equation at a constant relaxation time, on r²SCAN's bands with spin–orbit coupling", "program": "The DFT code and BoltzTraP2 26.3.1", "known_error": "In our only tests with gaps over 1 eV in r²SCAN, on three oxides and TiCoSb, whose gaps reach 2.2 eV, it fell short of all 14 measured coefficients, typically by a third. Our checks add no k-points between the lines that a note describes, so a value can occasionally be off by several times what they show, above all where many bands cross near an edge, as in a supercell."}, "notes": ["Each mass is that of one parabolic band with as many electrons and the same conductivity or Seebeck coefficient.", "The values without an axis are for grains of all orientations side by side.", "While one sign of carrier conducts, the coefficient depends on how the relaxation time changes with energy, and not on its length. The second set of values has scattering in proportion to the density of states, which in doped crystals missed measurements by more, nearly always falling short, and sometimes had the wrong sign.", "Doping only moves the Fermi level in the static crystal's bands, which is crude at 10²¹ per cm³. Phonon drag and polarons are left out, and whether the crystal can be so doped or so heated isn't calculated.", "The remaining notes are on the crystal's structure and ground state.", "The gap in r²SCAN is typically 20 to 30% too narrow, by our tests."], "caution": "Some of these results are doubtful; see the notes after them.", "structure": {"cell": {"a": 4.706, "b": 10.657, "c": 3.964}, "sites": [["In", "4g", 0.124, 0.1194, 0], ["S", "4g", 0.042, 0.6552, 0]], "relaxed_in": "r²SCAN", "starting_structure": "a calculated one from the Materials Project"}, "values": {"net_doping_per_cm3": [1e+18, 1e+19, 1e+20, 1e+21], "seebeck_coefficient_microvolt_per_K": {"300 K": [-444, -251, -91, null], "600 K": [-535, -338, -156, null], "900 K": [-595, -398, -211, -107]}, "seebeck_coefficient_with_scattering_by_density_of_states_microvolt_per_K": {"300 K": [-395, -204, -54, null], "600 K": [-481, -285, -106, 1], "900 K": [-531, -334, -146, -16]}, "seebeck_coefficient_by_axis_microvolt_per_K": {"a": {"300 K": [null, null, -99, -22], "600 K": [-547, -351, -169, -51], "900 K": [-604, -407, -217, -82]}, "b": {"300 K": [-441, -247, null, null], "600 K": [-525, -328, -144, null], "900 K": [-584, -386, -200, null]}, "c": {"300 K": [-448, -254, -97, -41], "600 K": [-546, -349, -169, -74], "900 K": [-610, -413, -226, -103]}}, "conductivity_over_relaxation_time_1e18_per_ohm_m_s": {"300 K": [0.072, 0.72, 6.6, 42], "600 K": [0.066, 0.65, 6.1, 42], "900 K": [0.059, 0.59, 5.6, 42]}, "conductivity_over_relaxation_time_by_axis_1e18_per_ohm_m_s": {"a": {"300 K": [null, null, 3.7, 27], "600 K": [0.037, 0.37, 3.6, 26], "900 K": [0.035, 0.35, 3.4, 25]}, "b": {"300 K": [0.12, 1.2, null, null], "600 K": [0.11, 1.1, 9.5, null], "900 K": [0.091, 0.91, 8.3, 58]}, "c": {"300 K": [0.056, 0.55, 5.3, 46], "600 K": [0.053, 0.53, 5.2, 45], "900 K": [0.051, 0.51, 5.0, 43]}}, "undoped_seebeck_coefficient_microvolt_per_K": {"900 K": -303}, "undoped_seebeck_coefficient_with_scattering_by_density_of_states_microvolt_per_K": {"900 K": -624}, "undoped_seebeck_coefficient_by_axis_microvolt_per_K": {"a": {"900 K": null}, "b": {"900 K": -735}, "c": {"900 K": -249}}, "undoped_conductivity_over_relaxation_time_1e18_per_ohm_m_s": {"900 K": 0.00011}, "undoped_conductivity_over_relaxation_time_by_axis_1e18_per_ohm_m_s": {"a": {"900 K": 0.0001}, "b": {"900 K": 0.00014}, "c": {"900 K": 0.0001}}, "undoped_carriers_of_each_sign_per_cm3": {"900 K": 1200000000000000.0}, "fermi_level_above_the_conduction_band_bottom_eV": {"300 K": [-0.07, 0.0, 0.1, 0.41], "600 K": [-0.19, -0.07, 0.08, 0.4], "900 K": [-0.35, -0.17, 0.04, 0.37]}, "conductivity_mass_in_electron_masses": {"300 K": [0.39, 0.39, 0.42, 0.67], "600 K": [0.43, 0.43, 0.46, 0.66], "900 K": [0.48, 0.48, 0.51, 0.67]}, "seebeck_mass_in_electron_masses": {"300 K": [0.68, 0.68, 0.69, null], "600 K": [0.69, 0.69, 0.7, null], "900 K": [0.73, 0.74, 0.76, 1.3]}, "highest_power_factor_over_relaxation_time_1e10_W_per_m_K2_s": {"300 K": null, "600 K": null, "900 K": 48}, "doping_at_that_power_factor_per_cm3": {"300 K": null, "600 K": null, "900 K": 1e+21}, "seebeck_coefficient_at_that_power_factor_microvolt_per_K": {"300 K": null, "600 K": null, "900 K": -107}, "with_a_coefficient_of_at_least_100_microvolt_per_K": {"highest_power_factor_over_relaxation_time_1e10_W_per_m_K2_s": {"300 K": null, "600 K": null}, "doping_at_that_power_factor_per_cm3": {"300 K": null, "600 K": null}, "seebeck_coefficient_at_that_power_factor_microvolt_per_K": {"300 K": null, "600 K": null}}, "gap_of_these_bands_eV": 1.79}, "ground_state": {"method": "r²SCAN", "program": "dft", "energy_above_hull_meV_per_atom": 0, "magnetic_order": "none"}, "notes_on_the_results": {"notes": ["The bands have a gap of 1.79 eV, against a gap of 1.79 eV without spin–orbit coupling.", "Within 0.3 eV of their bottom, the conduction bands have minima at a point near k = (0, 0.28, 0) (2 valleys). Here k is in the reciprocal axes of the conventional cell. Valleys with a barrier of under 15 meV between them count as one. Where two bands cross, the interpolation can make the crossing look like a valley.", "The sums count the calculated bands' states within 1.2 eV of the band edges, with BoltzTraP2's limit on the Fermi function's argument (fd._FD_XMAX) set to 60. For the second set, our script finds the mean squared velocity at each energy in bins of 0.005 meV, on up to eight randomly shifted k-meshes.", "BoltzTraP2 interpolated the bands from 1,115 k-points that symmetry leaves distinct, and misses further points near the edges by about 2 meV. The crystal's lattice planes lie up to 10.7 Å apart, so each k-point near a band edge was put on a line of 12 across the zone, at right angles to those planes. As a check, the sums were repeated with lines of half as many, and with a Fourier series that is smoother from one line to the next, each time with other random shifts. That changes the given tables of Seebeck coefficients and conductivities by 5% or less, with a coefficient's size taken as at least 86 μV/K and at most 500. Any that it changes by over 5%, or doesn't give, is null, as is an axis's coefficient wherever its conductivity is. So is any mass or power factor that rests on one, or itself changes by over 10%, or whose best doping isn't settled.", "The undoped values hang on the gap, and the coefficient above all on the assumption that electrons and holes have the same relaxation time. At 900 K they hold only for a perfect crystal, since a real one's defects can outnumber so few carriers. At 300 and 600 K so few carriers cross the gap that they aren't given.", "The highest power factor is sought among the dopings of 10¹⁷ to 10²¹ per cm³ that give the coefficient the carriers' own sign, and leave the Fermi level within 0.5 eV of the gap. At 900 K it is still rising at one of those limits.", "The remaining notes are on the crystal's structure and ground state.", "The crystal's relaxation began in space group P2_1/c with 8 atoms in the primitive cell, and ended within 0.03 Å of the higher symmetry of space group Pnnm."]}, "run_times": {"this_property": ["r²SCAN+SOC single point with band energies, 4 runs (8 atoms, 48 k-points): from 8 s (bands at 46 k-points) to 22 s (bands at 151 k-points) on 16 vCPUs (AMD EPYC), summing to 60 s.", "r²SCAN+SOC single point with band energies, 4 runs (8 atoms, 48 k-points): from 72 s to 3.5 min (both of those: bands at 188 k-points) on 4 vCPUs (Intel Xeon), summing to 8.7 min.", "BoltzTraP2, band interpolation and Boltzmann transport, 3 runs (8 atoms, 7 bands): from 21 s to 42 s (both of those: 1,115 irreducible k-points) on 4 vCPUs (AMD EPYC), summing to 93 s.", "BoltzTraP2, band interpolation and search for valleys (8 atoms, 7 bands, 370 irreducible k-points): 10 s on 4 vCPUs (Intel Xeon).", "Together these used 58 vCPU-minutes."]}}